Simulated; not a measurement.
{"formula": "NaTlMnCl4", "space_group": "P2_1/m", "property": "magnetic ground state among collinear orders", "method": {"name": "r²SCAN+U+rVV10 (U = 1.7 eV on Mn)", "program": "dft", "known_error": "On oxides and halides with a U in our tests, it told rightly whether a magnet has a net moment or is an antiferromagnet in 158 of 184, missed measured ordered moments by 0.3 μB on average, and gave an order to 10 of 11 that really have none. Its competing phases and elements may have used any of our builds. Put on one zero, their energies agreed within 0.13 meV per atom in nine of ten, but about one magnetic run in fifty ended in another state."}, "notes": ["The moments are spins alone, and a site's is that within a sphere whose radius is about 0.4 of its atom's shortest bond.", "A label such as Cl1 counts that element's sites, in the structure's order.", "The values with spin–orbit coupling rest on a further run, with no atom moved and the spins started along c. All the others leave it out.", "In our tests on five chlorides and bromides, the gap in r²SCAN with a U was up to 1.5 eV too narrow.", "With spin–orbit coupling a gap in r²SCAN+U+rVV10 is usually too narrow, so it needn't be nearer the real one than the gap without."], "caution": "Some of these results are doubtful; see the notes after them.", "structure": {"cell": {"a": 6.756, "b": 6.897, "c": 8.466, "beta": 107.4}, "sites": [["Na", "2e", 0.2168, 0.25, 0.0571], ["Tl", "2e", 0.236, 0.25, 0.5539], ["Mn", "2e", 0.7626, 0.25, 0.174], ["Cl", "2e", 0.5289, 0.25, 0.9068], ["Cl", "2e", 0.574, 0.25, 0.3661], ["Cl", "4f", -0.0071, 0.4942, 0.7813]], "relaxed_in": "r²SCAN+U+rVV10 (U = 1.7 eV on Mn)", "starting_structure": "a calculated one from the Alexandria database"}, "values": {"magnetic_order": "antiferromagnetic", "kind_of_order_is_decided_in_this_method": true, "net_moment_μB_per_formula_unit": 0.0, "site_moments_μB": {"Mn": [4.29, -4.29], "Cl1": [0.03, -0.03], "Cl2": [0.04, -0.04], "Cl3": [0.04, -0.04]}, "with_spin_orbit": {"sizes_of_spin_moments_μB": {"Mn": 4.29}}, "without_it_on_the_same_k_points": {"sizes_of_spin_moments_μB": {"Mn": 4.29}}, "list_of_orders": [{"order": "spins opposed in all of the Mn–Mn pairs at 5.19 Å, none at 6.04 Å, none at 6.49 Å and all at 6.76 Å", "energy_meV_per_magnetic_atom": -1.3}, {"order": "spins opposed in all of the Mn–Mn pairs at 5.19 Å, none at 6.04 Å, all at 6.49 Å and all at 6.76 Å", "energy_meV_per_magnetic_atom": -1.2}, {"order": "spins opposed in half of the Mn–Mn pairs at 5.19 Å, half at 6.04 Å, half at 6.49 Å and all at 6.76 Å", "energy_meV_per_magnetic_atom": -1.2}, {"order": "the ground state's order (spins opposed in all of the Mn–Mn pairs at 5.19 Å, all at 6.04 Å, all at 6.49 Å and none at 6.76 Å)", "energy_meV_per_magnetic_atom": -1.1}, {"order": "parallel spins", "energy_meV_per_magnetic_atom": 0}]}, "ground_state": {"method": "r²SCAN+U+rVV10", "program": "dft", "energy_above_hull_meV_per_atom": 85}, "notes_on_the_results": {"notes": ["By their coarse meshes of k-points, the list's energies can be several meV off.", "Spins are opposed in all of the Mn–Mn pairs at 5.19 Å and in all at 6.04 Å. The spins form alternating (010) layers, 3.4 Å apart.", "This is the lowest state found from ten collinear starts. The list's distances and energies, per Mn, are from rougher runs with fewer k-points, on the structure relaxed from parallel spins. With the full k-points, and relaxed only where that promised a gain, this state lies 1.1 meV per Mn below parallel spins. Relaxing this order promised next to no gain, so its structure is the one to which the parallel start relaxed. The order that is lowest in the list has no final run to set against this one, so the pattern of the opposed spins is in doubt. The list leaves out further states, from −1.1 up."]}}